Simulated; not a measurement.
{"film": "amorphous Ga–Zn oxide (Ga:Zn = 1:1)", "defect": "one added H", "method": "Plane-wave PAW DFT in VASP 6.6.1, with the potentials In_d, Ga_d_GW, Zn, O and H, at 450 eV, in a periodic amorphous cell of about 72 metal atoms, made self-consistent at the one k-point (¼, ¼, ¼). Each run begins with a rough one in PBEsol, which in a charged cell gives a BRMIX warning, as it starts from neutral atoms. Every run is a single point at a structure that r²SCAN relaxed in our DFT code, in a cell that a learned potential had quenched. A defect's structure is a minimum from a search about one site. It needn't be the lowest there, nor its charge the stable one. The cell has one defect for about 100 O, and a uniform background cancels any charge. Its O are matched to the perfect film's by the least movement, which also names any vacant site, and a distance from the defect is from the nearest of that site and its H. r²SCAN and LAK are meta-GGAs, and HSE06 is a screened hybrid. A shift is a core electron's binding energy, as XPS sees it, less its element's mean in the perfect cell. An initial-state shift has no hole, and is that of the depth of r²SCAN's 1s level, for the metals too. A shift with the hole comes from the cost in total energy of taking an electron from one atom's O 1s, In 3d, Ga 2p or Zn 2p shell and out of the cell, while the valence electrons relax, without spin, and the atoms and the other core electrons are held. That cost less the 1s level's depth is set against its mean over eight O, or two atoms of that metal, drawn at random from the perfect cell, and the difference is added to the initial-state shift. A defect's cell is aligned with the perfect one on the levels of the half of the atoms that lie furthest from the defect. The atoms described are any hydroxyl's O, the nearest metal to any H on metal and, where electrons are trapped, the nearby metal or pair of metals whose spheres gain most s electrons in r²SCAN. Beside an H, those must also match the metals that hold the electrons in our DFT code. If that leaves no O or no metal, the most changed one is added, which is that within 4 Å whose 1s level the defect moves most, up or down. In, Ga and Zn count as bonded to O within 2.65, 2.35 and 2.5 Å, and to H within 2.45, 2.2 and 2.25, and H to O within 1.3.", "film's_making": "The film is modelled by 8 cubic, periodic and stoichiometric cells of 162 atoms, with no surface and no hydrogen of their own. A learned potential cooled each from a melt, at 10 K/ps from 1,900 to 700 K, at no pressure. r²SCAN relaxed the cells to zero pressure, though a cube keeps a shear stress of about 1 GPa, and aged them: it put a vacancy (neutral, and +2) or a proton at each O, or a hydride beside each metal atom, relaxed, undid that and relaxed again, and kept any form that was over 0.04 eV lower with no O–O or metal–metal bond. A wider search can still find lower ones. A sputtered or ALD film isn't made so, and its structure may differ.", "known_errors": "An initial-state shift can have the wrong sign beside a defect: in our first 450 or so defects, r²SCAN's hole added 0.4 to 1.0 eV at a hydroxyl, and took 0.3 to 1.0 eV from a metal with trapped electrons, 0.2 ± 0.1 from a hydride's metal and 0.1 ± 0.2 from an O beside a vacancy. Beside a charged defect that was alone, with no free carriers, the shifts would be roughly 0.2 eV higher for each positive charge and lower for each negative one, which can be 100% of them, and that isn't added. The few drawn atoms leave the zero of the shifts with a hole unsure by about 0.04 eV, or 8% of a shift of 0.5 eV. In five defects' cells, a cutoff of 600 eV or four k-points moved r²SCAN's shifts by at most 0.01 eV, or 2% of their mean size. Between gases, such shifts were within about 5% of those of PySCF with all electrons, though each metal had only two or three gases. No larger cell was tried, and no second code has repeated a film.", "lab_check": "Against hydroxyls' measured O 1s shifts in eight crystalline hydroxides and oxyhydroxides, r²SCAN's were 14% (0.16 eV) off on average, mostly too small, which passes our bar of 25%. LAK's and HSE06's were 12% off. In amorphous InGaZnO₄, ZnGa₂O₄ and ZnAl₂O₄, seven separations of O 1s from a metal's line, less the same in that metal's own oxide, were 92% (0.23 eV) off in r²SCAN, which misses that bar, though the sources themselves scatter by 0.1 to 0.3 eV. The shifts of metal–metal bonds in GaSe and InSe had the right sign and were 33% too small, but are too few for a test. No shift at a vacancy or a hydride was checked.", "series": "XPS shifts: added H atoms in amorphous Ga–Zn oxide (Ga:Zn = 1:1)", "cell": {"name": "cell 1, site 118", "atoms_with_no_defect": "Ga36 Zn36 O90", "side_Å": 12.61, "film's_density_g/cm³": 5.17}, "charge": "+1", "hydrogen_is": "a hydroxyl", "atoms_within_4_Å_of_the_defect_or_described_below,_by_their_numbers_in_this_cell,_xyz_in_Å": "H 162: 0.00 0.00 0.00; O 116: 0.96 0.12 0.18; O 142: -1.58 0.24 -0.66; Ga 35: -2.05 0.79 1.05; Ga 14: 1.99 -1.24 1.02; Zn 42: 1.02 1.68 1.65; Zn 69: 1.59 -0.87 -1.83; Zn 61: -0.90 1.56 -1.89; O 72: -0.82 2.07 1.47; O 147: -1.77 -0.72 2.11; O 108: 1.12 0.85 -2.64; O 114: 0.72 -2.22 1.92; Zn 49: -2.30 -1.44 -1.34; Ga 19: -1.09 -2.40 1.60; O 118: -1.54 -2.80 -0.12; Zn 71: 2.22 1.92 -1.44; O 144: 2.92 -1.45 -0.55; O 120: 2.33 2.55 0.45; O 146: 0.88 -2.60 -2.34; O 159: -1.08 3.43 -1.24; O 87: 1.41 1.03 3.40", "about_this_form": ["The film doesn't go back once this defect is undone, so its changes include a lasting rearrangement."], "atoms": [{"line": "O 1s of atom 116", "is": "a hydroxyl's O", "neighbours_(and_how_many_O_each_metal_has)": "Ga at 1.90 Å (4 O), Zn at 2.14 Å (4 O), Zn at 2.33 Å (4 O); H at 0.989 Å", "from_the_defect_Å": 0.99, "in_the_perfect_film": "Ga at 1.94 Å (4 O), Zn at 2.05 Å (4 O), Zn at 2.09 Å (5 O), Zn at 2.10 Å (5 O)", "moved_from_there_Å": 0.73, "initial-state_shift_in_r²SCAN_eV": 0.66, "of_which_the_change_from_the_perfect_film_eV": 0.48, "shift_with_the_hole_eV": {"r²SCAN": 1.15, "LAK": 1.25, "HSE06": 1.18}}, {"line": "Zn 2p of atom 69", "is": "the most changed metal within 4 Å", "neighbours": "O at 1.93, 1.94, 1.96 and 2.33 Å; nearest metal Zn at 2.89 Å", "from_the_defect_Å": 2.58, "in_the_perfect_film": "O at 1.89, 1.95, 2.02 and 2.05 Å; nearest metal Zn at 2.81 Å", "moved_from_there_Å": 0.25, "initial-state_shift_in_r²SCAN_eV": 0.8, "of_which_the_change_from_the_perfect_film_eV": 0.49, "shift_with_the_hole_eV": {"r²SCAN": 0.76, "LAK": 0.77, "HSE06": 0.83}}], "other_atoms_within_4_Å": {"columns": "the atom (and its neighbours), its distance from the defect in Å, its initial-state shift in r²SCAN, and the change in that from the perfect film, in eV", "rows": ["O 142 (GaZn2) 1.73 0.22 0.54", "Ga 35 (4 O) 2.43 -0.31 0.08", "Ga 14 (4 O) 2.56 0.15 -0.42", "Zn 42 (4 O) 2.57 -0.10 -0.40", "Zn 61 (4 O, was 5 O) 2.61 0.29 0.25", "O 72 (GaZn2, was GaZn3) 2.66 -0.51 -0.37", "O 147 (Ga3) 2.85 0.30 0.04", "O 108 (GaZn3) 2.99 0.72 0.27", "O 114 (Ga2Zn) 3.02 0.14 -0.26", "Zn 49 (4 O) 3.02 -0.12 0.07", "Ga 19 (4 O) 3.08 0.03 -0.16", "O 118 (Ga2Zn) 3.19 0.03 -0.06", "Zn 71 (4 O, was 5 O) 3.27 0.59 -0.02", "O 144 (GaZn2, was Ga2Zn2) 3.31 -0.19 -0.31", "O 120 (GaZn3) 3.48 0.57 0.27", "O 146 (Ga2Zn) 3.61 0.40 0.03", "O 159 (Ga2Zn2) 3.81 0.16 0.22", "O 87 (GaZn2) 3.83 -0.38 -0.01"]}, "initial-state_shifts_in_r²SCAN_of_the_cell's_89_O_other_than_a_hydroxyl's": {"mean_change_from_the_perfect_film_of_the_11_within_4_Å_eV": 0.03, "greatest_eV": {"here": 0.97, "at_the_same_sites_in_the_perfect_film": 0.8}, "number_over_+0.8_eV": {"here": 1, "at_the_same_sites_in_the_perfect_film": 1}}, "rough_addition_to_the_shifts_beside_the_defect_if_it_were_alone,_with_no_background_or_free_carriers,_as_a_point_charge_in_the_film's_calculated_static_permittivity_eV": 0.24, "mean_seconds_for_one_hole_on_16_vCPUs,_with_the_last_two_starting_from_r²SCAN's_orbitals": {"the start in PBEsol": 230, "r²SCAN": 297, "LAK": 312, "HSE06": 2531}, "run_times": ["r²SCAN ground state, with core levels and field gradients, in VASP, 2 runs (162 to 163 atoms): 432 to 800 s each on 16 vCPUs (AMD EPYC, Intel Xeon).", "single points with a core hole in r²SCAN, then LAK, then HSE06, in VASP, 2 runs (163 atoms): 3,264 to 3,480 s each on 16 vCPUs (AMD EPYC, Intel Xeon).", "LAK ground state, with core levels and field gradients, in VASP (163 atoms): 542 s on 16 vCPUs (Intel Xeon).", "HSE06 ground state, with core levels and field gradients, in VASP (163 atoms): 3,205 s on 16 vCPUs (Intel Xeon)."]}